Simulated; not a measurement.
{"formula": "FeAuTe4", "space_group": "C2/m", "property": "Mössbauer parameters", "of": {"nucleus": "197Au"}, "method": {"name": "r²SCAN+rVV10", "program": "dft", "known_error": "Those of linear gold(I) were 11 to 38% too small, and those of square-planar gold(III) up to 1.9 mm/s off, most of all where the measured one is near zero. These runs use the DFT code's usual PAW data, as the ground state did."}, "notes": ["The hyperfine field rests on the calculated magnetic order, leaves out its orbital and dipolar parts, which can be as large, and isn't given as a value. It has hardly been tested at this nucleus, and may be several times off.", "Spin–orbit coupling is left out, which can move the gradients at and beside Au and Te. In our tests it moved some heavy elements' by next to nothing, and Bi's in Bi₂Se₃ by over half.", "The gradients are those of the magnetic state, whose order, uneven filling of the orbitals or slight distortion can give a site a gradient or an asymmetry that the structure's symmetry forbids.", "The remaining notes are on the crystal's structure and ground state.", "r²SCAN+rVV10 can give a metal moments that are too large, or that the real one lacks, and can choose the wrong order."], "values": {"sites": {"Au": {"isomer_shift_mm_per_s": null, "quadrupole_splitting_mm_per_s": -1.65, "Vzz_1e21_V_per_m2": -15.5, "asymmetry": 0.1, "Vzz_axis": "towards a neighbouring Te", "contact_hyperfine_field_T": null}}}, "structure": {"cell": {"a": 12.879, "b": 4.004, "c": 7.122, "beta": 123.6}, "sites": [["Fe", "2a", 0, 0, 0], ["Au", "2d", 0, 0.5, 0.5], ["Te", "4i", 0.1464, 0, 0.8439], ["Te", "4i", 0.3735, 0, 0.7014]], "relaxed_in": "r²SCAN+rVV10", "starting_structure": "a calculated one from the Alexandria database"}, "ground_state": {"method": "r²SCAN+rVV10", "program": "dft", "energy_above_hull_meV_per_atom": 53, "magnetic_order": "ferromagnetic"}, "notes_on_the_results": {"notes": ["The parameters are for atoms at rest. Velocities are for the γ ray of 77.3 keV. The splitting has the sign of eQVzz, for the ground level's tabulated quadrupole moment Q of +547 mb (Stone, IAEA, INDC(NDS)-0833, 2021).", "At Au the isomer shift comes out as +1.79 mm/s.", "At Au the calculation gives a contact hyperfine field of +9.9 T, counted as positive along the crystal's net spin moment.", "By Löwdin's projections in the DFT code, Au's d orbitals hold 9.60 electrons, and dxy + dx²−y² − (dxz + dyz)/2 − dz² is +0.10, with z along the axis of Vzz. These counts move charge from anions to cations, so they compare only between sites with like neighbours, and to about 0.03 electron. A positive imbalance makes Vzz more positive, but uneven p orbitals, which aren't counted, often outweigh it.", "The isomer shift is against a source in Pt, from the density at the nucleus by a straight line that is fitted to the measured shifts of 12 sites. It misses those by nearly a fifth of their range, so the shift isn't given as a value."]}, "run_times": {"this_property": ["r²SCAN+rVV10 single point with electric field gradients (6 atoms, 2,560 k-points, spin-polarised): 2.1 min on 16 vCPUs (Intel Xeon).", "r²SCAN+rVV10 single point with electric field gradients on a coarser k-mesh as a check (6 atoms, 1,296 k-points, spin-polarised): 1.9 min on 16 vCPUs (Intel Xeon).", "r²SCAN+rVV10 single point (6 atoms, 576 k-points, spin-polarised): 56 s on 16 vCPUs (AMD EPYC).", "Together these used 79 vCPU-minutes."]}}